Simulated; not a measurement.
{"formula": "CaAuZnAl2", "space_group": "I4mm", "property": "electric field gradients and quadrupole couplings", "method": {"name": "r²SCAN", "program": "dft", "known_error": "These runs use's own PAW data, which differ from the ground state's."}, "notes": ["The gradients are for atoms at rest. Vzz is the tensor's principal value of largest size. A coupling is the size of eQVzz/h, for the isotope's tabulated quadrupole moment Q (Stone, IAEA, INDC(NDS)-0833, 2021).", "Spin–orbit coupling is left out, which can move the gradients at and beside Au. In our tests it moved some heavy elements' by next to nothing, and Bi's in Bi₂Se₃ by over half."], "caution": "Some of these results are doubtful; see the notes after them.", "structure": {"cell": {"a": 4.178, "c": 11.233}, "sites": [["Ca", "2a", 0, 0, 0], ["Au", "2a", 0, 0, 0.3818], ["Zn", "2a", 0, 0, 0.6106], ["Al", "4b", 0, 0.5, 0.246]], "relaxed_in": "r²SCAN", "starting_structure": "a calculated one from the Open Quantum Materials Database"}, "values": {"sites": {"Ca": {"Vzz_1e21_V_per_m2": 1.67, "asymmetry": 0.0, "isotope": "43Ca", "quadrupole_coupling_size_MHz": 1.65, "highest_NQR_line_MHz": 0.353}, "Au": {"Vzz_1e21_V_per_m2": -7.55, "asymmetry": 0.0, "Vzz_axis": "along c (towards a neighbouring Zn)", "isotope": "197Au", "quadrupole_coupling_size_MHz": 99.9, "highest_NQR_line_MHz": 50.0}, "Zn": {"Vzz_1e21_V_per_m2": -1.66, "asymmetry": 0.0, "isotope": "67Zn", "quadrupole_coupling_size_MHz": 4.9, "highest_NQR_line_MHz": 1.47}, "Al": {"Vzz_1e21_V_per_m2": -0.59, "asymmetry": 0.3, "isotope": "27Al", "quadrupole_coupling_size_MHz": 2.09, "highest_NQR_line_MHz": 0.615}}}, "ground_state": {"method": "r²SCAN", "program": "dft", "energy_above_hull_meV_per_atom": 7, "magnetic_order": "none"}, "notes_on_the_results": {"notes": ["At Au, a coarser mesh of k-points changes the gradient by 7%.", "By Löwdin's projections in the DFT code, Au's d orbitals hold 9.61 electrons, and dxy + dx²−y² − (dxz + dyz)/2 − dz² is −0.02, with z along the axis of Vzz. These counts move charge from anions to cations, so they compare only between sites with like neighbours, and to about 0.03 electron. A positive imbalance makes Vzz more positive, but uneven p orbitals, which aren't counted, often outweigh it.", "The gradient at Au is less sure than the known error says. Those of linear gold(I) were 11 to 38% too small, and those of square-planar gold(III) up to 1.9 mm/s off, most of all where the measured one is near zero.", "At Ca, Zn and Al, a coarser mesh of k-points may change the gradient by up to a quarter, or by 0.04 × 10²¹ V/m² where it is small."]}, "run_times": {"this_property": ["r²SCAN single point with electric field gradients (5 atoms, 4,000 k-points): 20 s on 4 vCPUs (Intel Xeon).", "r²SCAN single point with electric field gradients on a coarser k-mesh as a check (5 atoms, 1,944 k-points): 13 s on 4 vCPUs (Intel Xeon).", "r²SCAN single point (5 atoms, 864 k-points): 14 s on 4 vCPUs (AMD EPYC).", "Together these used 3.1 vCPU-minutes."]}}